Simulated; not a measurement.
{"formula": "CeMg2Ni9", "space_group": "R-3m", "property": "Bader charges", "method": {"name": "r²SCAN, with Bader's analysis of the density", "program": "our DFT code", "known_error": "In our tests on over 100 crystals, our DFT code's and VASP's mean charges of an element differed by 0.01 e in the median, and by about 0.3 e at most, in perchlorates, where our DFT code's match a calculation with all the electrons."}, "notes": ["Sites are numbered by element in the order of the structure's list, and are given only where an element's atoms differ by 0.05 e or more.", "A Bader charge is not an oxidation state: in a salt it's usually smaller, and in an alloy it also counts how the atoms share the space.", "Our own script averages the atoms' charges, and gives any maximum of the density on a bond between two like atoms of a non-metal or metalloid to those atoms.", "Electrons between the atoms, as in an electride, count as an atom's unless the density has a maximum there.", "The remaining notes are on the crystal's structure and ground state.", "r²SCAN leaves the 4f electron of trivalent Ce at the Fermi level, which can make an insulator a metal. A partly filled 4f shell has several states in r²SCAN, and a calculation can end in one that is up to 0.1 eV per atom above the lowest."], "caution": "The crystal's structure or ground state is in some doubt; see the notes after the results.", "values": {"mean_charges_e": {"Ce": 1.43, "Mg": 1.59, "Ni": -0.51}, "charges_of_unlike_sites_e": {"Ni1": -0.75, "Ni2": -0.28, "Ni3": -0.55}, "mean_basin_volumes_Å3": {"Ce": 17.8, "Mg": 5.7, "Ni": 14.2}}, "structure": {"cell": {"a": 4.812, "c": 23.494}, "sites": [["Ce", "3a", 0, 0, 0], ["Mg", "6c", 0, 0, 0.1447], ["Ni", "3b", 0, 0, 0.5], ["Ni", "6c", 0, 0, 0.3341], ["Ni", "18h", 0.1651, 0.8349, 0.2486]], "relaxed_in": "r²SCAN", "starting_structure": "a calculated one from the Materials Project"}, "ground_state": {"method": "r²SCAN", "program": "our DFT code", "energy_above_hull_meV_per_atom": 0, "magnetic_order": "ferrimagnetic"}, "notes_on_the_results": {"notes": ["The remaining notes are on the crystal's structure and ground state.", "DFT often gives a metal weak moments that the real one lacks, so this one's may not be real."]}, "run_times": {"this_property": ["Our DFT code, r²SCAN single point with Bader charges (12 atoms, 500 k-points, spin-polarised): 41 s on 16 vCPUs (AMD EPYC)."]}}